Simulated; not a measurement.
{"formula": "La6Zn5Si", "space_group": "Cmmm", "property": "relaxed structure and formation energy", "method": {"name": "r²SCAN", "program": "dft", "known_error": "On alloys and other crystals with few anions or none in our tests, it missed measured formation enthalpies by 0.05 eV per atom and volumes by 1.5% on average. Its competing phases and elements may have used any of our builds. Put on one zero, their energies agreed within 0.13 meV per atom in nine of ten, but about one magnetic run in fifty ended in another state."}, "notes": ["A learned potential took the relaxation's first steps, and DFT finished it. No distortion of lower symmetry was looked for, except any that an order of spins or orbitals brings, so the crystal may be unstable against one.", "The hull is built from a list of measured and predicted phases of these elements, in the same method. Most of those were relaxed by a learned potential and then loosely by DFT, which in a few left the potential's cell as it was.", "The states at the Fermi level are averaged over about 0.1 eV.", "A label such as La1 counts that element's sites, in the structure's order.", "The formation energy is relative to double hcp La, hcp Zn and diamond Si.", "Our list of phases has no other structure of this formula, so none was compared."], "values": {"formation_energy_eV_per_atom": -0.389, "energy_above_hull_meV_per_atom": 30, "cohesive_energy_eV_per_atom": 3.36, "band_gap_eV": 0.0, "states_at_fermi_level_per_eV_per_atom": 0.83, "unenhanced_sommerfeld_coefficient_mJ_per_K2_per_mol_of_atoms": 1.95, "density_g_per_cm3": 6.25, "volume_Å3_per_atom": 26.32, "magnetic_order": "none", "dimensions_of_bonding": 3, "is_polar": false, "nearest_neighbours_Å": {"La–Zn": 3.15, "La–Si": 3.18}, "neighbours": {"La1": "2 Si at 3.18 Å, 6 Zn (2 at 3.30, 2 at 3.33 and 2 at 3.36 Å) and 6 La (1 at 3.55, 4 at 3.70 and 1 at 3.95 Å)", "La2": "7 Zn at 3.15 to 3.30 Å, 1 Si at 3.18 Å and 6 La at 3.70 to 3.85 Å", "Zn1": "8 La (4 at 3.20 and 4 at 3.30 Å)", "Zn2": "8 La (4 at 3.25, 2 at 3.30 and 2 at 3.33 Å)", "Zn3": "8 La (2 at 3.15, 4 at 3.24 and 2 at 3.36 Å)", "Si": "8 La at 3.18 Å [cube]"}, "shortest_distances_of_other_pairs_Å": {"Zn–Zn": 3.49, "Zn–Si": 3.75}, "lowest_mixture_of_other_formulas": [{"formula": "LaZn", "space_group": "Pm-3m", "share_of_atoms": 0.722, "formation_energy_eV_per_atom": -0.329, "structure_is_from": "the Materials Project"}, {"formula": "La4Si3", "space_group": "I-43d", "share_of_atoms": 0.194, "formation_energy_eV_per_atom": -0.762, "structure_is_by_analogy": true}, {"formula": "LaZn2", "space_group": "Imma", "share_of_atoms": 0.083, "formation_energy_eV_per_atom": -0.4, "structure_is_from": "the Materials Project"}], "energy_above_that_mixture_meV_per_atom": 30}, "structure": {"cell": {"a": 5.283, "b": 15.947, "c": 7.498}, "sites": [["La", "4k", 0, 0, 0.2631], ["La", "8n", 0, 0.3379, 0.2522], ["Zn", "2b", 0.5, 0, 0], ["Zn", "4i", 0, 0.1683, 0], ["Zn", "4j", 0, 0.1786, 0.5], ["Si", "2c", 0.5, 0, 0.5]], "relaxed_in": "r²SCAN", "before_relaxation": {"source": "a calculated one from the Alexandria database", "space_group": "Cmmm", "cell": {"a": 5.283, "b": 15.942, "c": 7.506}, "sites": [["La", "4k", 0, 0, 0.263], ["La", "8n", 0, 0.3381, 0.2543], ["Zn", "2b", 0.5, 0, 0], ["Zn", "4i", 0, 0.168, 0], ["Zn", "4j", 0, 0.1764, 0.5], ["Si", "2c", 0.5, 0, 0.5]]}}, "notes_on_the_results": {"notes": ["The relaxed crystal is itself among the listed phases, one from Alexandria.", "No lower state came from starting with parallel or opposed spins."]}, "run_times": {"relaxation_and_ground_state": ["The learned potential PET-MAD, first guess at the structure, which DFT may not use (12 atoms): 12 s on 4 vCPUs (AMD EPYC).", "r²SCAN single point, 9 runs (12 atoms): from 15 s to 72 s (both of those: 120 k-points, spin-polarised, light settings) on 4 vCPUs (AMD EPYC), summing to 5.2 min.", "r²SCAN single point, 4 runs: from 13 s (12 atoms, 320 k-points) to 28 s (12 atoms, 120 k-points, spin-polarised, light settings) on 16 vCPUs (AMD EPYC), summing to 80 s.", "r²SCAN relaxation (12 atoms, 144 k-points, 4 steps): 11 s on 16 vCPUs (AMD EPYC).", "r²SCAN single point with band energies (12 atoms, 144 k-points, bands at 134 k-points): 20 s on 16 vCPUs (AMD EPYC).", "Together these used 51 vCPU-minutes."]}}